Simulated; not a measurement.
{"formula": "Y3RhIn5", "space_group": "P-62m", "property": "vacancy", "of": {"defect": "In vacancy", "site": ["In", "2d", "1/3", "2/3", 0.5], "charge": 0}, "method": {"name": "r²SCAN supercell, relaxed in a fixed cell", "program": "dft", "known_error": "In 25 pure metals the vacancy's energy was 0.3 eV from the measured one on average and up to 1.1 eV off; no alloy or metallic compound was checked, and of magnetic compounds only two oxides, whose O vacancies were 0.3 and 0.9 eV too high."}, "notes": ["It is in a supercell of 54 atoms that repeats every 11.7 Å.", "In the compound the chemical potential of In is at most its element's, and wherever it is lower, the vacancy costs less by as much.", "An element's sites are numbered in the order in which the structure lists them."], "values": {"formation_energy_with_its_atom_put_in_its_element_eV": 1.75, "the_same_with_no_atom_moved_eV": 1.88, "element_as": "tetragonal In (space group I4/mmm)", "change_of_net_moment_muB": 0.0}, "structure": {"cell": {"a": 7.434, "c": 4.502}, "sites": [["Y", "3f", 0.394, 0, 0], ["Rh", "1a", 0, 0, 0], ["In", "2d", "1/3", "2/3", 0.5], ["In", "3g", 0.7633, 0, 0.5]], "relaxed_in": "r²SCAN", "starting_structure": "a guess, made by putting other elements into another crystal's structure, and relaxing or resizing it with learned potentials"}, "ground_state": {"method": "r²SCAN", "program": "dft", "energy_above_hull_meV_per_atom": 0, "magnetic_order": "none"}, "notes_on_the_results": {"notes": ["Of the sites that DFT relaxed, the cheapest is In1.", "Relaxing moves the nearest atoms: 3 In by 0.12 Å inwards; 6 Y by 0.03 Å inwards.", "A learned potential (PET-OMat) gave DFT its first guesses, and found no other low minimum by pushing the atoms around this vacancy. Also relaxed: In2 from its first guess, 0.44 eV higher (its largest move is Rh's 0.17 Å); In2 from a pushed guess, 0.78 eV higher (its largest move is Rh's 2.75 Å and its shortest new contact is In–Rh at 2.81 Å). That comparison is only on the relaxation's coarser k-points."]}, "run_times": {"this_property": ["The learned potential PET-OMat, relaxations of a supercell with a vacancy (53 atoms, 2 defect positions): 38 s on 16 vCPUs (AMD EPYC).", "r²SCAN relaxation in a fixed cell, 4 runs (16 k-points): from 65 s (53 atoms, 5 steps) to 87 s (53 atoms, 4 steps) on 16 vCPUs (Intel Xeon), summing to 5.2 min.", "r²SCAN single point, 9 runs (53 atoms): from 18 s (16 k-points) to 2.2 min (16 k-points, spin-polarised) on 16 vCPUs, summing to 10 min.", "r²SCAN single point, 2 runs (9 atoms): 15 s (96 k-points) and 63 s (750 k-points) on 4 vCPUs (Intel Xeon).", "Together these used 4.4 vCPU-hours.", "Its runs, timed or not, include those on the perfect crystal, but not any shared ones behind its element's energy."]}}